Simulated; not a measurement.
{"formula": "Mn4SiO7", "space_group": "P6_3", "property": "magnetic ground state among collinear orders", "method": {"name": "r²SCAN+U (U = 1.7 eV on Mn)", "program": "dft", "known_error": "On oxides and halides with a U in our tests, it told rightly whether a magnet has a net moment or is an antiferromagnet in 158 of 184, missed measured ordered moments by 0.3 μB on average, and gave an order to 10 of 11 that really have none. Its competing phases and elements may have used any of our builds. Put on one zero, their energies agreed within 0.13 meV per atom in nine of ten, but about one magnetic run in fifty ended in another state."}, "notes": ["The moments are spins alone, and a site's is that within a sphere whose radius is about 0.4 of its atom's shortest bond.", "A label such as Mn1 counts that element's sites, in the structure's order.", "In our tests on oxides, the gap in r²SCAN with a U missed measured ones by 0.5 eV on average, and was about as often too wide as too narrow."], "caution": "Some of these results are doubtful; see the notes after them.", "structure": {"cell": {"a": 8.024, "c": 4.876}, "sites": [["Mn", "2a", 0, 0, 0], ["Mn", "6c", 0.113, 0.4077, 0.4913], ["Si", "2b", "1/3", "2/3", 0.9261], ["O", "2b", "1/3", "2/3", 0.2594], ["O", "6c", 0.0505, 0.8461, 0.2506], ["O", "6c", 0.1296, 0.6244, 0.7867]], "relaxed_in": "r²SCAN+U (U = 1.7 eV on Mn)", "starting_structure": "a calculated one from the Materials Project"}, "values": {"magnetic_order": "antiferromagnetic", "kind_of_order_is_decided_in_this_method": true, "net_moment_μB_per_formula_unit": 0.0, "site_moments_μB": {"Mn1": [2.77, -2.77], "Mn2": [4.15, -4.15], "O1": [0.06, -0.06]}, "list_of_orders": [{"order": "the ground state's order (spins opposed in all of the Mn1–Mn1 pairs at 2.45 Å, all of the Mn1–Mn2 pairs at 2.95 Å, none of the Mn2–Mn2 pairs at 3.36 Å, all at 3.76 Å, none of the Mn1–Mn2 pairs at 3.80 Å and none at 3.86 Å)", "energy_meV_per_magnetic_atom": -53}, {"order": "spins opposed in all of the Mn1–Mn1 pairs at 2.45 Å, all of the Mn1–Mn2 pairs at 2.95 Å, 2/3 of the Mn2–Mn2 pairs at 3.36 Å, 1/3 at 3.76 Å, none of the Mn1–Mn2 pairs at 3.80 Å and none at 3.86 Å", "energy_meV_per_magnetic_atom": -50}, {"order": "spins opposed in all of the Mn1–Mn1 pairs at 2.45 Å, 5/6 of the Mn1–Mn2 pairs at 2.95 Å, 1/3 of the Mn2–Mn2 pairs at 3.36 Å, 2/3 at 3.76 Å, 1/6 of the Mn1–Mn2 pairs at 3.80 Å and 1/6 at 3.86 Å", "energy_meV_per_magnetic_atom": -43}, {"order": "parallel spins", "energy_meV_per_magnetic_atom": 0}]}, "ground_state": {"method": "r²SCAN+U", "program": "dft", "energy_above_hull_meV_per_atom": 44}, "notes_on_the_results": {"notes": ["By their coarse meshes of k-points, the list's energies can be several meV off.", "Spins are opposed in all of the Mn1–Mn1 pairs at 2.44 Å and in all of the Mn1–Mn2 pairs at 2.93 Å.", "This is the lowest state found from 30 collinear starts. The list's distances and energies, per Mn, are from rougher runs with fewer k-points, on the structure relaxed from parallel spins. With the two compared states relaxed and with the full k-points, this state lies 56 meV per Mn below parallel spins. The list leaves out further states, from −37 up."]}}